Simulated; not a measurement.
{"formula": "Ru3AlSi2", "space_group": "P4/mmm", "property": "Bader charges", "method": {"name": "r²SCAN, with Bader's analysis of the density", "program": "our DFT code", "known_error": "In our tests on over 100 crystals, our DFT code's and VASP's mean charges of an element differed by 0.01 e in the median, and by about 0.3 e at most, in perchlorates, where our DFT code's match a calculation with all the electrons."}, "notes": ["Sites are numbered by element in the order of the structure's list, and are given only where an element's atoms differ by 0.05 e or more.", "A Bader charge is not an oxidation state: in a salt it's usually smaller, and in an alloy it also counts how the atoms share the space.", "Our own script averages the atoms' charges, and gives any maximum of the density on a bond between two like atoms of a non-metal or metalloid to those atoms.", "Electrons between the atoms, as in an electride, count as an atom's unless the density has a maximum there."], "structure": {"cell": {"a": 2.925, "c": 8.829}, "sites": [["Ru", "1a", 0, 0, 0], ["Ru", "2g", 0, 0, 0.323], ["Al", "1d", 0.5, 0.5, 0.5], ["Si", "2h", 0.5, 0.5, 0.1697]], "relaxed_in": "r²SCAN", "starting_structure": "a calculated one from the Open Quantum Materials Database"}, "values": {"mean_charges_e": {"Ru": -1.26, "Al": 2.1, "Si": 0.84}, "charges_of_unlike_sites_e": {"Ru1": -0.7, "Ru2": -1.53}, "mean_basin_volumes_Å3": {"Ru": 17.2, "Al": 4.8, "Si": 9.5}}, "ground_state": {"method": "r²SCAN", "program": "our DFT code", "energy_above_hull_meV_per_atom": 2, "magnetic_order": "none"}, "run_times": {"this_property": ["Our DFT code, r²SCAN single point with Bader charges (6 atoms, 1,152 k-points): 25 s on 4 vCPUs (AMD EPYC)."]}}